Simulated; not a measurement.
{"formula": "PbS", "space_group": "Pm-3m", "property": "optical response and colour of a metal", "method": {"name": "r²SCAN", "program": "dft", "known_error": "In our tests on 21 metals, its reflectance near 633 nm missed the measured one by 4 percentage points in the median, but by 19 to 28 in copper, TiN and AuAl₂, and in an earlier test by 38 in VN."}, "notes": ["The spectrum is that of independent particles, without local fields or spin–orbit coupling. The free electrons' damping isn't calculated, but taken as 0.1 eV. The transitions between bands are smeared by 0.1 eV, and their lifetimes, which would smooth peaks and dips, are left out.", "A reflectance is a flat surface's at normal incidence, and the colour is that of its mirror reflection in daylight. They and ε are means over polarisations. The film is free-standing and has that mean ε, and the sunlight is AM1.5G. The sphere is far smaller than the wavelength, and a value for a range is a mean over photon energy.", "The lowest plasmon is taken as the first energy at which ε₁ rises through zero with an ε₂ under 2, or under 5 if that zero is sharp. The strongest peak of energy loss can lie far higher."], "structure": {"cell": {"a": 3.637}, "sites": [["Pb", "1a", 0, 0, 0], ["S", "1b", 0.5, 0.5, 0.5]], "relaxed_in": "r²SCAN", "starting_structure": "a calculated one from the Materials Project"}, "values": {"unscreened_plasma_energy_of_free_electrons_eV": 1.68, "lowest_plasmon_eV": 0.46, "interband_onset_eV": null, "width_of_clear_window_above_plasmon_eV": 0.53, "reflectance_percent": {"450 nm": 50, "550 nm": 43, "633 nm": 41, "650 nm": 40}, "permittivity_at_633_nm": {"ε1": 19, "ε2": 6.1}, "interband_ε2": {"0.5 eV": 0.3, "0.75 eV": 0.25, "1 eV": 1.0, "1.25 eV": 2.1, "1.5 eV": 3.9, "2 eV": 6.3, "3 eV": 22, "5 eV": 8.5}, "colour_CIELAB": {"L*": 72, "a*": 0, "b*": -7, "C*": 7}, "sunlight_absorbed_by_an_opaque_piece_percent": 60, "daylight_through_a_10_nm_film_percent": 31, "absorption_of_a_small_sphere_in_water_um2_per_um3": {"400 to 700 nm": 4.7, "700 to 1350 nm": 1.1}, "mean_interband_ε2_from_800_to_2500_nm": 1.5}, "ground_state": {"method": "r²SCAN", "program": "dft", "energy_above_hull_meV_per_atom": 265, "magnetic_order": "none"}, "notes_on_the_results": {"notes": ["With the transitions between bands, the lowest plasmon lies at 0.46 eV, where the mean ε₁ rises through zero and ε₂, with the free electrons' part, is 3.2. With such a loss a zero counts only if its width is under a fifth of its energy, and this one's width is 0.09 eV, which depends on the assumed damping.", "Up to 8 eV, the mean ε₂ of the transitions between bands has local peaks of 27 at 3.9 eV and 4.6 at 7.7 eV. It is already over 1 at 0.3 eV, the lowest energy that is looked at, so no onset is given. But it falls under 1 higher up. Counting only energies below 5 eV, it stays there longest from 0.42 eV, and that stretch ends at 1.00 eV. It stays under 1 from the plasmon up to 1.00 eV, which is a clear window of 0.53 eV.", "The absorption of a small sphere of it in water has no strong, clear peak between 0.5 and 5 eV, but rises to 52 μm² per μm³ by 5 eV. The sphere's plasmon needs ε₁ near −3.5 and a small ε₂.", "The remaining notes are on the crystal's structure and ground state.", "The crystal lies 265 meV per atom above another structure of this formula, a measured one (COD 9013402) in space group Fm-3m.", "Spin–orbit coupling takes the ground state's density of states at the Fermi level from 0.18 to 0.35 per eV per atom."]}, "run_times": {"this_property": ["r²SCAN single point with independent-particle optics (2 atoms, 1,372 k-points, 15 empty bands): 10 s on 4 vCPUs (AMD EPYC)."]}}